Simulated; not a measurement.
{"formula": "BaCa4Pd5", "space_group": "P4/mmm", "property": "orbital make-up of the electronic states", "method": {"name": "r²SCAN, with Löwdin's projections of the states", "program": "our DFT code", "known_error": "In our tests on 61 crystals, our DFT code and VASP agreed within 0.05 eV on a centre and 1 point on a share nine times in ten, but another choice of orbitals often changes a share by 10 to 60% of itself, and typically moves a centre by 0.1 eV, or by 0.3 for an early metal's d and 0.7 for a metal's p."}, "notes": ["Our DFT code projects the states on free atoms' orbitals, made orthogonal by Löwdin's method, and our own script averages over energy, so counts and shares are approximate.", "A shell's centre is the mean energy of the middle 80% of its filled states, over all its element's atoms, and its marks are the means around their 10% and 90% points. Its count includes its share of the bonds, so a formally empty shell has one too.", "Energies are from the Fermi level, and states are counted down to −12 eV, or −17 for Ba 5p. A shell may have gaps between its marks, so its centre is a mean and needn't be a level. Weight in a distant band can pull a mark far out, and the centre too.", "Densities of states are of both spins, and are converged to about 5%, except beside narrow peaks and in dips. Those at the Fermi level are averaged over about 0.1 eV, so beside a steep edge they take in its tail.", "The rest of the states lies in shells that aren't named, such as most elements' outer s, or in no orbital, as between the atoms. Most metals' empty p shells aren't projected on, so their neighbours' counts and shares take in part of that weight.", "The empty d shells of Ba and Ca are projected on for the shares, and not for the counts.", "The d shells of Ba and Ca are wide enough to take in part of the neighbours' states, so their weight at the Fermi level can be too high.", "These states are calculated without spin–orbit coupling, which would split Ba 5p."], "values": {"filled_shells": {"Ba 5p": {"electrons_per_atom": 6.0, "centre_eV": -13.71, "lower_mark_eV": -14.4, "upper_mark_eV": -13.1}, "Pd 4d": {"electrons_per_atom": 9.7, "centre_eV": -2.51, "lower_mark_eV": -3.1, "upper_mark_eV": -1.8}}, "states_at_the_fermi_level_per_eV_per_atom": 0.28, "mean_states_per_eV_per_atom_in_ranges_from_the_fermi_level": {"−1.5 to 0 eV": 0.42, "−0.3 to 0 eV": 0.36, "0 to 0.3 eV": 0.22, "0 to 1.5 eV": 0.43}, "shares_at_the_fermi_level_percent": {"Ca 3d": 32, "Pd 4d": 20, "Ba 5d": 10, "the rest": 38}, "states_at_the_fermi_level_per_eV_per_atom_of_its_element": {"Ba 5d": 0.29, "Ca 3d": 0.23, "Pd 4d": 0.11}}, "structure": {"cell": {"a": 3.575, "c": 17.864}, "sites": [["Ba", "1a", 0, 0, 0], ["Ca", "2g", 0, 0, 0.211], ["Ca", "2g", 0, 0, 0.4036], ["Pd", "1d", 0.5, 0.5, 0.5], ["Pd", "2h", 0.5, 0.5, 0.1239], ["Pd", "2h", 0.5, 0.5, 0.3077]], "relaxed_in": "r²SCAN", "starting_structure": "a calculated one from the Alexandria database"}, "ground_state": {"method": "r²SCAN", "program": "our DFT code", "energy_above_hull_meV_per_atom": 39, "magnetic_order": "none"}, "notes_on_the_results": {"notes": ["Within 1.5 eV of the Fermi level the density of states, per eV and atom and averaged over about 0.1 eV, is highest (0.71) at the lower end of that range. Within 1.5 eV of the Fermi level it is lowest (0.22) at +0.10 eV."]}, "run_times": {"this_property": ["Our DFT code, r²SCAN single point with density of states, 2 runs (10 atoms, 300 k-points, 1,296-point k-mesh for the density of states): 21 to 23 s each on 16 vCPUs (AMD EPYC).", "Of these, the runs added for the analysis of the shells (methods run: r²SCAN) used 6.1 vCPU-minutes.", "Of these, the runs added for the analysis of the Fermi level (methods run: r²SCAN) used 5.6 vCPU-minutes.", "A calculation may also rest on runs that weren't added for it."]}}